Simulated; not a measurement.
{"formula": "Sr3SbBO3", "space_group": "P6_3/mmc", "property": "point defect", "of": {"defect": "Tb on Sr's site", "site": ["Sr", "2b", 0, 0, 0.25]}, "method": {"name": "HSE06 supercell at one k-point, with the atoms held where r²SCAN left them after a search in PBEsol, and corrected for its size, with the 4f electrons of Tb held in the core, as many as Tb³⁺ has", "program": "VASP 6.6.1, with our DFT code for the band gap and the permittivities, and pydefect 0.10.1 for the correction", "known_error": "This sort of defect wasn't checked systematically, but donors' levels deeper than 0.1 eV were 0.3 eV from measured ones on average, and anion vacancies' 0.5 eV; any level at which the 4f shell of Tb gains or loses an electron is missing, and so is any charge that needs one."}, "notes": ["Charges from +1 to −1 were calculated, in a supercell of 64 atoms whose images lie 10.7 Å apart. There, at one mean-value k-point, away from Γ, VASP relaxed eleven defect structures with PBEsol, and then, with r²SCAN, the best at each charge that the defect held. A relaxation stops, often at its first step in the second functional, once it is predicted to gain under 4 meV more in the first or 8 meV in the second, and that gain is counted. One that runs out of steps may have up to 50 meV left. The size correction (after Kumagai and Oba) uses a static permittivity of 10.4 to 11.3 by axis. Of two sites it is on the one that is lowest at a charge of +1, by 0.03 eV in PBEsol. Its other charges were started only there, and on another site its levels may differ.", "The 4f electrons of Tb are held in the core, so any band edge, level or trapping that they would bring is left out.", "Only the nearest neighbours are listed, so longer bonds may be left out.", "The remaining notes are on the crystal's structure and ground state.", "The gap in r²SCAN is typically 20 to 30% too narrow, by our tests.", "With spin–orbit coupling a gap in r²SCAN is usually too narrow, so it needn't be nearer the real one than the gap without."], "caution": "Some of these results are doubtful; see the notes after them.", "values": {"host_band_gap_eV": 2.93, "stable_charges": [1, 0], "further_charges_may_be_stable": true, "transition_levels": [{"charges": "+1/0", "above_valence_band_eV": null, "below_conduction_band_eV": null}]}, "structure": {"cell": {"a": 5.344, "c": 13.673}, "sites": [["Sr", "2b", 0, 0, 0.25], ["Sr", "4f", "1/3", "2/3", 0.6112], ["Sb", "2a", 0, 0, 0], ["B", "2c", "1/3", "2/3", 0.25], ["O", "6h", 0.4829, 0.9658, 0.25]], "relaxed_in": "r²SCAN", "starting_structure": "a calculated one, made by putting other elements into a structure from the Materials Project or the Crystallography Open Database and relaxing it with the learned potential PET-OMat"}, "ground_state": {"method": "r²SCAN", "program": "our DFT code", "energy_above_hull_meV_per_atom": 0, "magnetic_order": "none"}, "notes_on_the_results": {"notes": ["VASP then ran HSE06 on three of the defect's structures and on the perfect cell, with the atoms held. Those are the states that were stable in r²SCAN or might become so, and the hybrid hasn't tested any other charge. The valence-band top is the perfect cell's highest level, moved by r²SCAN's step from its k-point to the true top, and the gap of 2.9 eV is HSE06's by our DFT code. These values leave out spin–orbit coupling, which narrows the ground state's gap by 0.15 eV.", "As the Fermi level rises through the gap, the defect's charge goes from +1 to 0. (+1/0) isn't settled: at a charge of 0, the study in r²SCAN, with self-interaction taken out, traps its electron, and the hybrid binds it less than that study does, and by under 0.6 eV if at all, on a structure from that study. It isn't known whether the defect can turn negative.", "Counting from the valence-band top, the study from r²SCAN's energies, in the same gap, has (+1/0) at 2.40 eV. That study's energy at a charge of 0 isn't plain r²SCAN's, whose self-interaction tends to spread a carrier. The trapped electron's energy is taken from its orbital, as calculated in the same structure without that carrier.", "At a charge of +1, it has 6 O at 2.54 to 2.57 Å, 3 B at 3.01 Å and 2 Sb at 3.29 Å, where Sr had 6 O at 2.68 Å, 3 B at 3.09 Å and 2 Sb at 3.42 Å.", "With self-interaction taken out, the study in r²SCAN traps an electron 0.53 eV from the conduction-band bottom, at a charge of 0. Methods can differ by half an eV or more on such a carrier, even on one structure.", "These further numbers aren't settled. A state at a charge of 0 isn't counted, since a carrier is bound less than in r²SCAN with its self-interaction taken out. If it is counted, then by HSE06's own states, at +1 and 0, (+1/0) lies 0.22 eV below the conduction-band bottom.", "No starting structure put a second electron into the first one's distortion, so a state with two may lie lower than any here, which would deepen its level or add one.", "HSE06 often makes so wide a gap too narrow, by a few tenths of an eV or, in the widest, by over 2 eV, so levels may lie further from one edge or both than is given, and one just inside the true gap may be missed."]}, "run_times": {"this_property": ["Our DFT code, r²SCAN single point (16 atoms, 50 k-points): 6 s on 4 vCPUs (AMD EPYC 9R45).", "Our DFT code, HSE06 single point with band energies (16 atoms, 50 k-points, bands at 3 k-points): 56 s on 16 vCPUs (AMD EPYC).", "Our DFT code, r²SCAN single point with band energies (16 atoms, 108 k-points, bands at 4 k-points): 11 s on 4 vCPUs (Intel Xeon Platinum 8375C).", "Our DFT code, r²SCAN DFPT Γ-point phonons, permittivity and Born charges with their ground state (16 atoms, 50 k-points, further k-points of its own for the field's response): 5.2 min on 4 vCPUs (Intel Xeon Platinum 8175M).", "pydefect, finite-size charge corrections, 17 runs: 1 to 3 s each on 4 vCPUs, summing to 41 s.", "Its runs, timed or not, include those on the perfect crystal, and the semilocal search for the defect's structures."]}}